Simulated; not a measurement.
{"formula": "CaInGa", "space_group": "C2/m", "property": "plasma frequency and Fermi velocity", "method": {"name": "r²SCAN", "program": "The DFT code and BoltzTraP2 26.3.1", "known_error": "In our tests on 28 metals, its plasma frequencies missed the measured ones by 13% in the median and were mostly too high, most of all in the magnets Fe and FeSn, at 1.7 and 2.6 times the measured."}, "notes": ["BoltzTraP2 interpolated the bands from 2953 irreducible k-points. The sums over the Fermi surface are at 300 K, without spin–orbit coupling. The plasma frequency is Drude's, unscreened. All electrons are taken to have one mean free path λ, which isn't calculated. Correlations that make electrons heavier are left out."], "structure": {"cell": {"a": 11.025, "b": 4.58, "c": 7.524, "beta": 130.44}, "sites": [["Ca", "4i", 0.0578, 0, 0.3134], ["In", "4i", 0.3307, 0, 0.9072], ["Ga", "4i", 0.3511, 0, 0.3116]], "relaxed_in": "r²SCAN", "starting_structure": "a calculated one from the Alexandria database"}, "values": {"plasma_frequency_eV": 3.74, "rms_fermi_velocity_1e5_m_per_s": 5.92, "resistivity_times_mean_free_path_1e-16_ohm_m2": 22.0, "lowest_plasma_frequency_eV": 2.91, "highest_plasma_frequency_eV": 4.34, "resistivity_times_mean_free_path_along_best_axis_1e-16_ohm_m2": 16.7, "resistivity_times_mean_free_path_along_worst_axis_1e-16_ohm_m2": 34.2}, "ground_state": {"method": "r²SCAN", "program": "dft", "energy_above_hull_meV_per_atom": 58, "magnetic_order": "none"}, "notes_on_the_results": {"notes": ["The plasma frequency is 4.34 eV at 6° from the normal to the bc plane, 3.81 along b and 2.91 at 6° from c, with a root mean square of 3.74. On their own k-mesh, these sums have 0.37 states per eV and atom at the Fermi level.", "The resistivity times λ is 16.7 × 10⁻¹⁶ Ω m² at 5° from the normal to the bc plane, 21.1 along b and 34.2 at 5° from c, with a harmonic mean of 22.0."]}, "run_times": {"this_property": ["r²SCAN single point with band energies, 7 runs (6 atoms, 360 k-points): from 6 s (bands at 384 k-points) to 47 s (bands at 2,953 k-points) on 16 vCPUs, summing to 2.4 min.", "BoltzTraP2, band interpolation and Boltzmann transport, 4 runs (6 atoms, 5 bands): from 5 s (152 irreducible k-points) to 50 s (2,953 irreducible k-points) on 4 vCPUs (AMD EPYC), summing to 68 s.", "Together these used 42 vCPU-minutes."]}}